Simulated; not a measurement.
{"material": "amorphous PrYO₃ on Ge", "family": "amorphous insulators on silicon, germanium and other cubic channels", "design": {"channel": "Ge", "host": "Y", "guest": "Pr", "share": 0.5, "nitrogen": 0}, "what": "one periodic stack of amorphous PrYO₃ and Ge(001), with two interfaces", "formula": "Pr23Y23Ge88O85", "method": "A stack is periodic, with two abrupt interfaces on Ge(001), and has no native oxide, interlayer, hydrogen or fixed charge. The insulator has just enough extra anions to take the electrons of the faces' cut bonds. The insulator was melted and quenched between the faces by the learned potential PET-MAD, with every mass set to 25 u, under restraints that keep the channel whole, its back bonds free of anions, the anions apart and the film unpolarised. Then r²SCAN relaxed it for up to about eight steps at one k-point, with the channel's inner planes held, and lined up the two sides by the potentials at their atoms. The insulator's edges are medians over 6 cells of the glass alone, which PET-MAD quenched and r²SCAN relaxed. They are from PBE0 with 1/ε∞ of exact exchange, in one snapshot of PET-MAD's zero-point and 300 K vibrations. The channel's edges are HSE06's at r²SCAN's lattice, with the valence edge raised as spin–orbit coupling raises r²SCAN's. The code is our DFT code, but for the channel's lattice and spin–orbit shift and the glass's ε∞, which are VASP's.", "check_against_measurements": {"summary": "This method failed its check, against internal photoemission from one group on 12 channels and photoemission from seven groups on silicon. Between channels, a change in the insulator's conduction edge over the channel's valence edge was 0.68 eV off (root mean square), where 0.5 was allowed and predicting no change gives 0.70. A change of insulator was 0.69 eV off for electrons, against 0.64, and 0.87 for holes, against 0.92. Without silica, both were about twice as far off as predicting no change. Against internal photoemission, the conduction edges of insulators other than silica lay 0.5 eV too low on silicon, on average, and 0.5 eV too high on germanium. Barriers for holes were 0.7 eV too high on average, and Al₂O₃'s and HfO₂'s on silicon 0.9 to 2.3 eV too high. Nine of the alloy channels weren't compared, SiGe among them. The channel's gap, which the barrier for electrons subtracts, is unchecked, as are the density, the permittivity and the bonds.", "properties": {}}, "known_limit": "Where our DFT code holds a lanthanide's 4f shell in the core, it uses pslibrary's PAW files with an added f projector. That projector was set by agreement with VASP, so a repeat in VASP isn't wholly independent.", "caveats": ["The potential feels no long-range field, and it sets where the ions near the interface end up, and so the interface's dipole. Melting eight pairs again in r²SCAN moved their mean barriers by up to 0.7 eV, and the standard errors leave that out.", "A stack has a gap if r²SCAN gives it over 0.3 eV at its one k-point. The others are averaged in, and the mean is unsound if they are the majority.", "The learned potential treated Pr as La. DFT has Pr with its 4f shell in the core, so the edges leave out any 4f levels.", "By our own rule, a cell is partly crystallised if its cations' strongest Bragg peak is over half a perfect crystal's. Glassy ones have 0.15 to 0.4 of it, and some lie between.", "The hybrid's gaps of these glasses can miss those of real films by about 2 eV either way. Silica's is 9.9 eV against a measured 8.9 (Afanas'ev and Stesmans, 2000)."], "this_stack": {"electron_barrier_ev": 2.661, "hole_barrier_ev": 2.104, "r2scan_gap_at_one_k_point_ev": 0.702}, "mean_of_all_stacks": {"electron_barrier_ev": 2.658, "hole_barrier_ev": 2.106, "percent_with_a_gap": 90.0}, "partly_crystallised": false, "strongest_bragg_peak_of_the_cations": 0.398, "mean_atom_of_the_channel_faces": {"bonds_to_insulator_anions": 2.0, "bonds_to_insulator_cations": 0.0, "bonds_along_the_face": 0.0, "share_with_under_four_bonds": 0.0}, "largest_force_left_ev_angstrom": 0.234, "quench_ps": 13.8, "structure_from_learned_potential": {"lattice_angstrom": [[11.361, 0.0, 0.0], [0.0, 11.361, 0.0], [0.0, 0.0, 32.973]], "sites_fractional": [["Ge", 0.9743, 0.9689, 0.434], ["Ge", 0.2761, 0.2407, 0.4348], ["Ge", 0.0026, 0.477, 0.4354], ["Ge", 0.2739, 0.7679, 0.4293], ["Ge", 0.4975, 0.9824, 0.4403], ["Ge", 0.7736, 0.272, 0.4359], ["Ge", 0.4596, 0.48, 0.4295], ["Ge", 0.7753, 0.7496, 0.4362], ["Ge", 0.1285, 0.3537, 0.3918], ["Ge", 0.3933, 0.1179, 0.3898], ["Ge", 0.1235, 0.8739, 0.3884], ["Ge", 0.3703, 0.6235, 0.3848], ["Ge", 0.6267, 0.3773, 0.3916], ["Ge", 0.8719, 0.1191, 0.392], ["Ge", 0.628, 0.8639, 0.3945], ["Ge", 0.8889, 0.6201, 0.3911], ["Ge", 0.9965, 0.2434, 0.3467], ["Ge", 0.2524, 0.0025, 0.3467], ["Ge", 0.0026, 0.748, 0.3453], ["Ge", 0.2407, 0.4922, 0.3458], ["Ge", 0.5051, 0.2512, 0.346], ["Ge", 0.7435, 0.9965, 0.3481], ["Ge", 0.5038, 0.7509, 0.3459], ["Ge", 0.7522, 0.5034, 0.3473], ["Ge", 0.125, 0.125, 0.3015], ["Ge", 0.375, 0.375, 0.3015], ["Ge", 0.125, 0.625, 0.3015], ["Ge", 0.375, 0.875, 0.3015], ["Ge", 0.625, 0.125, 0.3015], ["Ge", 0.875, 0.375, 0.3015], ["Ge", 0.625, 0.625, 0.3015], ["Ge", 0.875, 0.875, 0.3015], ["Ge", 0.0, 0.0, 0.2584], ["Ge", 0.25, 0.25, 0.2584], ["Ge", 0.0, 0.5, 0.2584], ["Ge", 0.25, 0.75, 0.2584], ["Ge", 0.5, 0.0, 0.2584], ["Ge", 0.75, 0.25, 0.2584], ["Ge", 0.5, 0.5, 0.2584], ["Ge", 0.75, 0.75, 0.2584], ["Ge", 0.125, 0.375, 0.2153], ["Ge", 0.375, 0.125, 0.2153], ["Ge", 0.125, 0.875, 0.2153], ["Ge", 0.375, 0.625, 0.2153], ["Ge", 0.625, 0.375, 0.2153], ["Ge", 0.875, 0.125, 0.2153], ["Ge", 0.625, 0.875, 0.2153], ["Ge", 0.875, 0.625, 0.2153], ["Ge", 0.0, 0.25, 0.1723], ["Ge", 0.25, 0.0, 0.1723], ["Ge", 0.0, 0.75, 0.1723], ["Ge", 0.25, 0.5, 0.1723], ["Ge", 0.5, 0.25, 0.1723], ["Ge", 0.75, 0.0, 0.1723], ["Ge", 0.5, 0.75, 0.1723], ["Ge", 0.75, 0.5, 0.1723], ["Ge", 0.125, 0.125, 0.1292], ["Ge", 0.375, 0.375, 0.1292], ["Ge", 0.125, 0.625, 0.1292], ["Ge", 0.375, 0.875, 0.1292], ["Ge", 0.625, 0.125, 0.1292], ["Ge", 0.875, 0.375, 0.1292], ["Ge", 0.625, 0.625, 0.1292], ["Ge", 0.875, 0.875, 0.1292], ["Ge", 0.0066, 0.9974, 0.0857], ["Ge", 0.2592, 0.243, 0.0835], ["Ge", 0.0141, 0.4909, 0.0865], ["Ge", 0.2602, 0.7391, 0.086], ["Ge", 0.5068, 0.0001, 0.0842], ["Ge", 0.7553, 0.2432, 0.085], ["Ge", 0.5061, 0.4976, 0.0851], ["Ge", 0.7554, 0.7446, 0.0869], ["Ge", 0.1426, 0.3731, 0.0397], ["Ge", 0.3964, 0.1315, 0.0374], ["Ge", 0.1417, 0.8723, 0.0461], ["Ge", 0.3896, 0.6214, 0.0393], ["Ge", 0.6361, 0.3748, 0.0428], ["Ge", 0.8887, 0.1249, 0.0411], ["Ge", 0.6405, 0.8746, 0.0434], ["Ge", 0.8898, 0.6206, 0.0478], ["Ge", 0.0031, 0.2618, 0.9969], ["Ge", 0.284, 0.9764, 0.0028], ["Ge", 0.9997, 0.7587, 0.0059], ["Ge", 0.2848, 0.4787, 0.9946], ["Ge", 0.5096, 0.2791, 0.9927], ["Ge", 0.7889, 0.9732, 0.9998], ["Ge", 0.5115, 0.7635, 0.9986], ["Ge", 0.7878, 0.4819, 0.0051], ["O", 0.0456, 0.0249, 0.4759], ["O", 0.1236, 0.1341, 0.7478], ["O", 0.6224, 0.2819, 0.8262], ["Y", 0.7258, 0.7202, 0.5445], ["O", 0.4772, 0.8572, 0.7237], ["Y", 0.3042, 0.4875, 0.882], ["O", 0.1468, 0.6106, 0.7383], ["O", 0.1619, 0.0643, 0.8393], ["Y", 0.5057, 0.9213, 0.5546], ["O", 0.6221, 0.7808, 0.8633], ["Y", 0.4923, 0.1051, 0.6379], ["O", 0.4173, 0.9283, 0.6174], ["O", 0.3587, 0.6827, 0.8901], ["O", 0.0248, 0.3882, 0.5874], ["O", 0.8877, 0.2113, 0.8564], ["O", 0.8618, 0.9208, 0.8546], ["O", 0.5034, 0.4699, 0.8728], ["Y", 0.4339, 0.6336, 0.6106], ["O", 0.5722, 0.1136, 0.573], ["Y", 0.2094, 0.943, 0.4961], ["Y", 0.0858, 0.7457, 0.5969], ["Y", 0.7129, 0.5777, 0.7582], ["Pr", 0.9738, 0.5234, 0.9186], ["Y", 0.6536, 0.365, 0.599], ["O", 0.8617, 0.5621, 0.7134], ["O", 0.1058, 0.4952, 0.8689], ["O", 0.7417, 0.5175, 0.5514], ["O", 0.7041, 0.9095, 0.557], ["Pr", 0.955, 0.3757, 0.7236], ["Pr", 0.9771, 0.7376, 0.7247], ["O", 0.8685, 0.8661, 0.4554], ["Y", 0.5096, 0.437, 0.682], ["O", 0.8596, 0.0738, 0.5935], ["O", 0.0277, 0.6531, 0.6556], ["O", 0.3504, 0.1866, 0.5976], ["Y", 0.9227, 0.2407, 0.6197], ["O", 0.9051, 0.9143, 0.6957], ["O", 0.1543, 0.882, 0.6425], ["O", 0.5342, 0.7255, 0.5616], ["O", 0.7198, 0.7563, 0.6679], ["O", 0.8702, 0.6856, 0.8923], ["Pr", 0.2427, 0.7644, 0.9342], ["O", 0.5892, 0.2553, 0.9477], ["O", 0.756, 0.0079, 0.9491], ["O", 0.394, 0.2208, 0.7726], ["O", 0.6646, 0.1067, 0.8811], ["O", 0.7098, 0.2553, 0.4844], ["Y", 0.7381, 0.1041, 0.5415], ["Pr", 0.8013, 0.9129, 0.6268], ["O", 0.391, 0.3733, 0.9762], ["O", 0.773, 0.7656, 0.763], ["O", 0.9015, 0.1901, 0.6868], ["O", 0.2178, 0.8666, 0.7367], ["O", 0.4808, 0.5438, 0.4784], ["Y", 0.7955, 0.3773, 0.8275], ["O", 0.2411, 0.6232, 0.581], ["O", 0.3647, 0.8352, 0.8079], ["O", 0.1418, 0.3605, 0.7743], ["Pr", 0.3471, 0.6873, 0.7478], ["O", 0.7272, 0.5661, 0.8252], ["O", 0.1008, 0.1587, 0.629], ["Y", 0.6358, 0.4473, 0.5012], ["Pr", 0.4163, 0.0198, 0.7623], ["O", 0.3616, 0.4603, 0.637], ["Pr", 0.922, 0.4213, 0.5336], ["O", 0.0427, 0.7079, 0.9572], ["O", 0.0674, 0.5049, 0.4837], ["O", 0.3231, 0.2924, 0.8805], ["O", 0.8773, 0.3873, 0.4549], ["Pr", 0.6611, 0.5842, 0.9012], ["O", 0.3657, 0.8906, 0.4493], ["O", 0.633, 0.4057, 0.7368], ["O", 0.8934, 0.3757, 0.9826], ["Pr", 0.4743, 0.4023, 0.7904], ["Y", 0.6681, 0.8766, 0.7171], ["Pr", 0.8115, 0.2148, 0.9199], ["Y", 0.4661, 0.6951, 0.8353], ["O", 0.6351, 0.0401, 0.7593], ["O", 0.2777, 0.3621, 0.5402], ["O", 0.3107, 0.5578, 0.8158], ["O", 0.3584, 0.0798, 0.6926], ["O", 0.8814, 0.7312, 0.5883], ["O", 0.5496, 0.017, 0.4888], ["Y", 0.328, 0.8812, 0.6768], ["Pr", 0.219, 0.3372, 0.6066], ["O", 0.9026, 0.8692, 0.9842], ["O", 0.2293, 0.5357, 0.9488], ["O", 0.0129, 0.7277, 0.8019], ["O", 0.8485, 0.2235, 0.7732], ["O", 0.7584, 0.5615, 0.962], ["Y", 0.4073, 0.2088, 0.5335], ["Pr", 0.1601, 0.8726, 0.8169], ["O", 0.2222, 0.7365, 0.4784], ["O", 0.3652, 0.4447, 0.7263], ["O", 0.118, 0.8466, 0.8878], ["O", 0.8018, 0.2807, 0.5638], ["Pr", 0.2147, 0.0209, 0.5943], ["O", 0.2756, 0.1597, 0.4797], ["Y", 0.8251, 0.7461, 0.828], ["O", 0.596, 0.5331, 0.6313], ["Pr", 0.5807, 0.938, 0.9084], ["O", 0.658, 0.0257, 0.67], ["O", 0.5733, 0.2738, 0.6566], ["O", 0.4248, 0.0667, 0.8976], ["Pr", 0.7112, 0.1944, 0.7115], ["O", 0.3926, 0.867, 0.9841], ["O", 0.0259, 0.2113, 0.9471], ["Pr", 0.1966, 0.5501, 0.6733], ["Y", 0.1067, 0.5371, 0.8017], ["Y", 0.2564, 0.2742, 0.7291], ["O", 0.341, 0.0114, 0.5372], ["O", 0.7336, 0.6697, 0.4798], ["Pr", 0.0523, 0.2094, 0.8071], ["O", 0.3608, 0.6877, 0.6714], ["O", 0.5713, 0.7456, 0.9504], ["O", 0.5253, 0.6176, 0.7744], ["O", 0.8062, 0.4146, 0.8942], ["Pr", 0.2696, 0.54, 0.5125], ["Pr", 0.8167, 0.59, 0.6431], ["Pr", 0.7526, 0.0839, 0.8186], ["O", 0.5387, 0.3574, 0.5439], ["O", 0.9273, 0.4594, 0.7888], ["Pr", 0.0572, 0.045, 0.6909], ["O", 0.1303, 0.8818, 0.5528], ["Pr", 0.2309, 0.1224, 0.9013], ["Y", 0.9397, 0.8531, 0.9111], ["O", 0.8064, 0.3832, 0.6444], ["Y", 0.5142, 0.2481, 0.8828], ["O", 0.3543, 0.3749, 0.4503], ["O", 0.2105, 0.9844, 0.9563], ["O", 0.1306, 0.3613, 0.6843]]}, "structure_after_r2scan": {"lattice_angstrom": [[11.361, 0.0, 0.0], [0.0, 11.361, 0.0], [0.0, 0.0, 32.973]], "sites_fractional": [["Ge", 0.9742, 0.9838, 0.4273], ["Ge", 0.2722, 0.2601, 0.4313], ["Ge", 0.9785, 0.4756, 0.4358], ["Ge", 0.264, 0.7687, 0.4262], ["Ge", 0.4759, 0.9843, 0.4406], ["Ge", 0.7572, 0.2692, 0.4313], ["Ge", 0.4622, 0.4918, 0.4277], ["Ge", 0.7694, 0.7664, 0.4346], ["Ge", 0.117, 0.3631, 0.3921], ["Ge", 0.3847, 0.1253, 0.3895], ["Ge", 0.1193, 0.8772, 0.3853], ["Ge", 0.3693, 0.6297, 0.3833], ["Ge", 0.6184, 0.3808, 0.3887], ["Ge", 0.8663, 0.1276, 0.3878], ["Ge", 0.6178, 0.873, 0.3945], ["Ge", 0.8774, 0.6253, 0.3917], ["Ge", 0.9968, 0.2472, 0.3447], ["Ge", 0.2525, 0.0036, 0.3454], ["Ge", 0.999, 0.7456, 0.3445], ["Ge", 0.24, 0.494, 0.3458], ["Ge", 0.5026, 0.2491, 0.3444], ["Ge", 0.7405, 0.9964, 0.3466], ["Ge", 0.504, 0.7538, 0.3447], ["Ge", 0.7505, 0.5036, 0.3462], ["Ge", 0.125, 0.125, 0.3015], ["Ge", 0.375, 0.375, 0.3015], ["Ge", 0.125, 0.625, 0.3015], ["Ge", 0.375, 0.875, 0.3015], ["Ge", 0.625, 0.125, 0.3015], ["Ge", 0.875, 0.375, 0.3015], ["Ge", 0.625, 0.625, 0.3015], ["Ge", 0.875, 0.875, 0.3015], ["Ge", 0.0, 0.0, 0.2584], ["Ge", 0.25, 0.25, 0.2584], ["Ge", 0.0, 0.5, 0.2584], ["Ge", 0.25, 0.75, 0.2584], ["Ge", 0.5, 0.0, 0.2584], ["Ge", 0.75, 0.25, 0.2584], ["Ge", 0.5, 0.5, 0.2584], ["Ge", 0.75, 0.75, 0.2584], ["Ge", 0.125, 0.375, 0.2153], ["Ge", 0.375, 0.125, 0.2153], ["Ge", 0.125, 0.875, 0.2153], ["Ge", 0.375, 0.625, 0.2153], ["Ge", 0.625, 0.375, 0.2153], ["Ge", 0.875, 0.125, 0.2153], ["Ge", 0.625, 0.875, 0.2153], ["Ge", 0.875, 0.625, 0.2153], ["Ge", 0.0, 0.25, 0.1723], ["Ge", 0.25, 0.0, 0.1723], ["Ge", 0.0, 0.75, 0.1723], ["Ge", 0.25, 0.5, 0.1723], ["Ge", 0.5, 0.25, 0.1723], ["Ge", 0.75, 0.0, 0.1723], ["Ge", 0.5, 0.75, 0.1723], ["Ge", 0.75, 0.5, 0.1723], ["Ge", 0.125, 0.125, 0.1292], ["Ge", 0.375, 0.375, 0.1292], ["Ge", 0.125, 0.625, 0.1292], ["Ge", 0.375, 0.875, 0.1292], ["Ge", 0.625, 0.125, 0.1292], ["Ge", 0.875, 0.375, 0.1292], ["Ge", 0.625, 0.625, 0.1292], ["Ge", 0.875, 0.875, 0.1292], ["Ge", 0.0009, 0.0011, 0.0852], ["Ge", 0.2517, 0.2481, 0.0832], ["Ge", 0.0089, 0.4941, 0.086], ["Ge", 0.2531, 0.7447, 0.086], ["Ge", 0.5021, 0.0029, 0.0845], ["Ge", 0.7508, 0.2463, 0.0853], ["Ge", 0.5012, 0.5013, 0.0856], ["Ge", 0.7483, 0.7493, 0.087], ["Ge", 0.1296, 0.3733, 0.037], ["Ge", 0.3857, 0.1319, 0.0381], ["Ge", 0.1293, 0.8716, 0.0445], ["Ge", 0.3784, 0.6229, 0.0403], ["Ge", 0.6265, 0.3753, 0.0434], ["Ge", 0.877, 0.1262, 0.0399], ["Ge", 0.627, 0.8742, 0.042], ["Ge", 0.8771, 0.62, 0.048], ["Ge", 0.9825, 0.264, 0.9935], ["Ge", 0.2696, 0.9818, 0.0023], ["Ge", 0.9811, 0.7583, 0.0053], ["Ge", 0.2731, 0.486, 0.9944], ["Ge", 0.4937, 0.283, 0.9943], ["Ge", 0.7727, 0.976, 0.9988], ["Ge", 0.4896, 0.7666, 0.998], ["Ge", 0.7706, 0.4862, 0.0044], ["O", 0.0443, 0.0368, 0.4698], ["O", 0.0659, 0.1373, 0.742], ["O", 0.5761, 0.2898, 0.829], ["Y", 0.6696, 0.7155, 0.5426], ["O", 0.4248, 0.8582, 0.7213], ["Y", 0.2617, 0.5006, 0.8805], ["O", 0.0999, 0.607, 0.7388], ["O", 0.1316, 0.0606, 0.8349], ["Y", 0.4532, 0.9184, 0.556], ["O", 0.5803, 0.7897, 0.8642], ["Y", 0.4392, 0.104, 0.6386], ["O", 0.3564, 0.9294, 0.6172], ["O", 0.2893, 0.7096, 0.8811], ["O", 0.98, 0.3871, 0.5863], ["O", 0.8458, 0.2166, 0.8541], ["O", 0.8168, 0.9303, 0.8521], ["O", 0.4575, 0.5168, 0.8702], ["Y", 0.3806, 0.6367, 0.6121], ["O", 0.5169, 0.1074, 0.5734], ["Y", 0.1695, 0.9173, 0.496], ["Y", 0.0305, 0.7456, 0.5977], ["Y", 0.6769, 0.5743, 0.7588], ["Pr", 0.9311, 0.535, 0.9183], ["Y", 0.6029, 0.369, 0.5993], ["O", 0.8174, 0.5616, 0.7113], ["O", 0.0639, 0.5031, 0.8688], ["O", 0.6951, 0.519, 0.5483], ["O", 0.6496, 0.9041, 0.5583], ["Pr", 0.9091, 0.3717, 0.723], ["Pr", 0.9369, 0.7423, 0.7251], ["O", 0.8692, 0.8822, 0.4476], ["Y", 0.4597, 0.4389, 0.6822], ["O", 0.7959, 0.081, 0.5924], ["O", 0.9805, 0.6561, 0.6556], ["O", 0.296, 0.1808, 0.5988], ["Y", 0.8693, 0.2434, 0.6157], ["O", 0.8532, 0.9107, 0.6917], ["O", 0.0981, 0.8889, 0.6416], ["O", 0.4735, 0.7234, 0.5603], ["O", 0.6556, 0.7571, 0.6662], ["O", 0.8307, 0.6973, 0.892], ["Pr", 0.2057, 0.7781, 0.9353], ["O", 0.5666, 0.2537, 0.9484], ["O", 0.7401, 0.0042, 0.9471], ["O", 0.3437, 0.2238, 0.7722], ["O", 0.6288, 0.1103, 0.8831], ["O", 0.682, 0.2292, 0.4755], ["Y", 0.681, 0.0995, 0.5395], ["Pr", 0.7411, 0.9128, 0.6259], ["O", 0.3804, 0.3808, 0.9771], ["O", 0.7342, 0.764, 0.7615], ["O", 0.8445, 0.1977, 0.6834], ["O", 0.1593, 0.8613, 0.7367], ["O", 0.5027, 0.5449, 0.4754], ["Y", 0.7519, 0.3823, 0.8282], ["O", 0.1898, 0.6253, 0.5796], ["O", 0.3286, 0.835, 0.8031], ["O", 0.0818, 0.3556, 0.7738], ["Pr", 0.3025, 0.6863, 0.7476], ["O", 0.6849, 0.576, 0.8271], ["O", 0.0452, 0.1562, 0.6241], ["Y", 0.6109, 0.4062, 0.5024], ["Pr", 0.3693, 0.0189, 0.7621], ["O", 0.3101, 0.462, 0.6368], ["Pr", 0.8806, 0.4352, 0.5336], ["O", 0.0172, 0.7017, 0.9571], ["O", 0.0352, 0.5076, 0.4847], ["O", 0.2899, 0.3021, 0.8828], ["O", 0.8553, 0.3823, 0.4544], ["Pr", 0.63, 0.5955, 0.9006], ["O", 0.348, 0.8896, 0.4486], ["O", 0.5857, 0.4023, 0.7366], ["O", 0.8745, 0.3807, 0.9796], ["Pr", 0.4257, 0.4057, 0.7892], ["Y", 0.6164, 0.8729, 0.7165], ["Pr", 0.779, 0.2203, 0.9188], ["Y", 0.4321, 0.6946, 0.8344], ["O", 0.5837, 0.041, 0.7602], ["O", 0.2323, 0.3613, 0.541], ["O", 0.2642, 0.5551, 0.8125], ["O", 0.3067, 0.0813, 0.6937], ["O", 0.8271, 0.73, 0.5889], ["O", 0.5246, 0.0124, 0.4897], ["Y", 0.2692, 0.8836, 0.6782], ["Pr", 0.1693, 0.3336, 0.6078], ["O", 0.8859, 0.8713, 0.9846], ["O", 0.2246, 0.5519, 0.9493], ["O", 0.9744, 0.73, 0.8033], ["O", 0.7994, 0.2232, 0.7717], ["O", 0.7346, 0.5676, 0.9625], ["Y", 0.3558, 0.207, 0.5351], ["Pr", 0.1323, 0.8577, 0.8225], ["O", 0.205, 0.7239, 0.4732], ["O", 0.3149, 0.4455, 0.7259], ["O", 0.0744, 0.8729, 0.8928], ["O", 0.7461, 0.2889, 0.5542], ["Pr", 0.1653, 0.0167, 0.5922], ["O", 0.2689, 0.1793, 0.4749], ["Y", 0.7882, 0.7523, 0.8265], ["O", 0.5437, 0.5336, 0.6304], ["Pr", 0.5466, 0.9394, 0.9097], ["O", 0.604, 0.0234, 0.67], ["O", 0.5227, 0.2747, 0.6567], ["O", 0.3895, 0.0665, 0.8953], ["Pr", 0.6571, 0.1934, 0.7115], ["O", 0.3727, 0.8701, 0.9816], ["O", 0.9965, 0.2101, 0.9438], ["Pr", 0.1465, 0.5494, 0.6745], ["Y", 0.0581, 0.5349, 0.8006], ["Y", 0.2066, 0.2715, 0.7286], ["O", 0.2913, 0.0067, 0.534], ["O", 0.7304, 0.7049, 0.4806], ["Pr", 0.004, 0.1931, 0.8038], ["O", 0.3042, 0.6904, 0.6719], ["O", 0.5435, 0.7459, 0.9492], ["O", 0.4856, 0.6177, 0.7726], ["O", 0.7662, 0.4204, 0.8943], ["Pr", 0.2288, 0.5422, 0.5156], ["Pr", 0.7668, 0.5961, 0.6437], ["Pr", 0.7027, 0.0906, 0.8182], ["O", 0.4925, 0.3436, 0.5428], ["O", 0.8684, 0.4717, 0.7862], ["Pr", 0.9973, 0.0499, 0.6854], ["O", 0.08, 0.8733, 0.5506], ["Pr", 0.1943, 0.1228, 0.898], ["Y", 0.8935, 0.87, 0.9102], ["O", 0.7569, 0.3905, 0.6373], ["Y", 0.4762, 0.2419, 0.8852], ["O", 0.3464, 0.3961, 0.4461], ["O", 0.1965, 0.0001, 0.9565], ["O", 0.0834, 0.3574, 0.6822]]}, "definitions": "The barrier for holes is the channel's valence edge less the insulator's, and that for electrons is the insulator's conduction edge less the channel's. By our own rule, the glass's valence edge passes over one filled level for every 20 anions, which in oxides usually puts it 0.2 to 0.7 eV under the highest, and with nitrogen can put it further. Its conduction edge passes over up to as many empty levels that are spread over fewer than ten atoms.", "run_times": ["r²SCAN and HSE06 on the channel's crystal in our DFT code (8 atoms): 44 s on 16 vCPUs (Intel Xeon).", "melt, quench and vibrations of the glass with PET-MAD, 6 runs (95 atoms): 1,879 to 1,915 s each on 4 vCPUs (AMD EPYC).", "r²SCAN relaxation of the glass in our DFT code, 6 runs (95 atoms): 164 to 748 s each on 16 vCPUs (AMD EPYC, Intel Xeon).", "levels of the glass in our DFT code, once with HSE06 and twice with dielectric-dependent PBE0, 6 runs (95 atoms): 259 to 414 s each on 16 vCPUs (AMD EPYC).", "melt and quench of the insulator on the channel with PET-MAD, 10 runs (219 atoms): 438 to 1,446 s each on 16 vCPUs (AMD EPYC, Intel Xeon).", "r²SCAN relaxation of the stack in our DFT code, 10 runs (219 atoms): 310 to 546 s each on 16 vCPUs (AMD EPYC, Intel Xeon)."]}